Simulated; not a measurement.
{"formula": "Hf3ZrAl8", "space_group": "P3m1", "property": "plasma frequency and Fermi velocity", "method": {"name": "r²SCAN", "program": "Our DFT code and BoltzTraP2 26.3.1", "known_error": "In our tests on 28 metals, its plasma frequencies missed the measured ones by 13% in the median and were mostly too high, most of all in the magnets Fe and FeSn, at 1.7 and 2.6 times the measured."}, "notes": ["BoltzTraP2 interpolated the bands from 6656 irreducible k-points. The sums over the Fermi surface are at 300 K, without spin–orbit coupling. The plasma frequency is Drude's, unscreened. All electrons are taken to have one mean free path λ, which isn't calculated. Correlations that make electrons heavier are left out."], "values": {"plasma_frequency_eV": 2.07, "rms_fermi_velocity_1e5_m_per_s": 2.99, "resistivity_times_mean_free_path_1e-16_ohm_m2": 42.1, "lowest_plasma_frequency_eV": 1.97, "highest_plasma_frequency_eV": 2.26, "resistivity_times_mean_free_path_along_best_axis_1e-16_ohm_m2": 41.5, "resistivity_times_mean_free_path_along_worst_axis_1e-16_ohm_m2": 43.3}, "structure": {"cell": {"a": 5.245, "c": 8.668}, "sites": [["Hf", "1a", 0, 0, 0], ["Hf", "1a", 0, 0, 0.3707], ["Hf", "1b", "1/3", "2/3", 0.4982], ["Zr", "1b", "1/3", "2/3", 0.8709], ["Al", "1c", "2/3", "1/3", 0.4348], ["Al", "1c", "2/3", "1/3", 0.9354], ["Al", "3d", 0.4958, 0.5042, 0.1856], ["Al", "3d", 0.8375, 0.1625, 0.6842]], "relaxed_in": "r²SCAN", "starting_structure": "a calculated one from the Alexandria database"}, "ground_state": {"method": "r²SCAN", "program": "our DFT code", "energy_above_hull_meV_per_atom": 1, "magnetic_order": "none"}, "repeats": [{"of": "a sum over the Fermi surface", "report": ["Fermi surface at 300 K, on the structure that our DFT code relaxed, by BoltzTraP2 on VASP's bands in r²SCAN without spin–orbit coupling.", "The plasma frequency is 1.97 eV in the ab plane and 2.26 along c, with a root mean square of 2.07. The root-mean-square velocity is 2.99 × 10⁵ m/s. On its own k-mesh and at 300 K, this sum has 0.31 states per eV and atom at the Fermi level.", "With one mean free path for all electrons, the resistivity times that path is 41.6 × 10⁻¹⁶ Ω m² in the ab plane and 43.3 along c, with a harmonic mean of 42.2.", "Each run chooses its own uniform k-mesh, which here has 75,000 points, so part of any difference from another run may be the mesh's."], "run_times": {"this_calculation": ["BoltzTraP2, band interpolation and Boltzmann transport, 5 runs (12 atoms): from 3 s (6 bands, 54 irreducible k-points) to 40 s (6 bands, 2,231 irreducible k-points) on 4 vCPUs (AMD EPYC), summing to 58 s.", "BoltzTraP2, band interpolation and Boltzmann transport (12 atoms, 6 bands, 6,656 irreducible k-points): 3.3 min on 32 vCPUs (AMD EPYC)."]}}], "notes_on_the_results": {"notes": ["The plasma frequency is 1.97 eV in the ab plane and 2.26 along c, with a root mean square of 2.07. On their own k-mesh, these sums have 0.32 states per eV and atom at the Fermi level.", "The resistivity times λ is 41.5 × 10⁻¹⁶ Ω m² in the ab plane and 43.3 along c, with a harmonic mean of 42.1."]}, "run_times": {"this_property": ["Our DFT code, r²SCAN single point with band energies, 15 runs (12 atoms, 288 k-points): from 10 s (bands at 54 k-points) to 66 s (bands at 1,664 k-points) on 16 vCPUs (AMD EPYC), summing to 9.6 min.", "BoltzTraP2, band interpolation and Boltzmann transport, 5 runs (12 atoms, 6 bands): from 3 s (54 irreducible k-points) to 36 s (2,231 irreducible k-points) on 4 vCPUs (AMD EPYC), summing to 56 s.", "BoltzTraP2, band interpolation and Boltzmann transport (12 atoms, 6 bands, 6,656 irreducible k-points): 3.3 min on 32 vCPUs (AMD EPYC).", "Together these used 4.4 vCPU-hours."]}}